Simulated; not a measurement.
{"series": "MoCp(CO)2* → MoCp(CO)* + CO* (Cp is cyclopentadienyl, C5H5), on the clean faces of conductors", "what_changes": "the face", "about": "These values are gathered from the members' own records, and the series may have further members that aren't given here. A pair of members is compared in the methods that have both. The methods disagree on it if two put it in opposite orders, each by more than any stated margin, and it's otherwise too close to tell if one is within that margin. Signs are counted likewise. A percentage is null where the mean size is within the margin. Agreement between methods doesn't show that they're right.", "quantities": [{"quantity": "the reaction's energy, in eV", "methods_and_checks": ["Plane-wave PAW DFT. rev-vdW-DF2 made the structures and vibrations, from starts that learned potentials proposed, and r²SCAN+rVV10, optB88-vdW and RPBE are single points on those structures. optB88-vdW is close kin to rev-vdW-DF2, so their agreement shows little, and RPBE has no dispersion, so it binds large fragments too weakly. A star marks what is adsorbed. Each fragment is alone in its cell on a clean face, where a film that grows is crowded and rough. Energies are electronic, with no zero-point energy unless they say so. Against 9 binding energies of H, O and small molecules on Ru, Rh and Ir, derived from measurements, the mean absolute error was 0.33 eV (29% of the mean size) in rev-vdW-DF2, 0.49 (43%) in r²SCAN+rVV10, 0.33 (29%) in optB88-vdW and 0.29 (25%) in RPBE. In rev-vdW-DF2, all of them were too strong. RPBE's error is mostly that of NH₃ and two alkanes, which it binds too weakly or not at all. In rev-vdW-DF2, 7 differences between them of over 0.2 eV (0.61 on average) were 25% off, and 100% had the right sign. So rev-vdW-DF2 missed our pass mark (0.2 eV and 25%, with differences under 50% off and 85% right in sign). Trends between faces are barely tested. No measured case had a halogen, a precursor or a large ligand, or was on Mo or a compound. In all 26 whole reactions that were checked against tabulated enthalpies (of metal halides, carbonyls and RuO₄), all four methods put the way from the gaseous precursor to the film too far uphill, by a mean 1.6 to 1.9 eV a molecule (47% to 57% of the mean size). Their spread doesn't show this error, and how it's shared among the steps is unknown."], "members": [{"member": "Mo(110)", "note": "MoCp(CO)* has a ring that lies on the slab, and holds its Mo by only one carbon, so it's well on the way to splitting. ", "rev-vdW-DF2": 0.77, "r²SCAN+rVV10": 0.76, "optB88-vdW": 0.88, "RPBE": 1.12}, {"member": "Mo(111)", "note": "MoCp(CO)* has a ring that lies on the slab, and holds its Mo by only one carbon, so it's well on the way to splitting.", "rev-vdW-DF2": -0.07, "r²SCAN+rVV10": -0.07, "optB88-vdW": -0.15, "RPBE": -0.38}, {"member": "Mo(321)", "rev-vdW-DF2": -0.33, "r²SCAN+rVV10": -0.35, "optB88-vdW": -0.35, "RPBE": -0.47}], "agreement": {"margin": 0.05, "all methods but RPBE": {"on_each_member's_sign": {"agree": 3, "disagree": 0}, "on_each_pair's_order": {"agree": 3, "disagree": 0}}, "all methods": {"on_each_member's_sign": {"agree": 3, "disagree": 0}, "on_each_pair's_order": {"agree": 3, "disagree": 0}}, "r²SCAN+rVV10 against rev-vdW-DF2": {"on_each_member's_sign": {"agree": 3, "disagree": 0}, "on_each_pair's_order": {"agree": 3, "disagree": 0}, "mean_difference": -0.01, "mean_absolute_difference_as_percent_of_the_mean_size": 2.6, "mean_absolute_difference_in_changes_between_members_as_percent_of_their_mean_size": 1.8}, "optB88-vdW against rev-vdW-DF2": {"on_each_member's_sign": {"agree": 3, "disagree": 0}, "on_each_pair's_order": {"agree": 3, "disagree": 0}, "mean_difference": 0.00333, "mean_absolute_difference_as_percent_of_the_mean_size": 17.9, "mean_absolute_difference_in_changes_between_members_as_percent_of_their_mean_size": 17.3}, "RPBE against rev-vdW-DF2": {"on_each_member's_sign": {"agree": 3, "disagree": 0}, "on_each_pair's_order": {"agree": 3, "disagree": 0}, "mean_difference": -0.0333, "mean_absolute_difference_as_percent_of_the_mean_size": 68.4, "mean_absolute_difference_in_changes_between_members_as_percent_of_their_mean_size": 60.0}}}, {"quantity": "the barrier, as the rise from the reactants to the highest of them, the top and the products, in eV", "methods_and_checks": ["Plane-wave PAW DFT. rev-vdW-DF2 made the structures and vibrations, from starts that learned potentials proposed, and r²SCAN+rVV10, optB88-vdW and RPBE are single points on those structures. optB88-vdW is close kin to rev-vdW-DF2, so their agreement shows little, and RPBE has no dispersion, so it binds large fragments too weakly. A star marks what is adsorbed. Each fragment is alone in its cell on a clean face, where a film that grows is crowded and rough. Energies are electronic, with no zero-point energy unless they say so. Against 15 barriers of small molecules on Ru, Rh, Ir and NiAl, derived from measurements (three are those of functionals that match molecular beams, one of them RPBE), the mean absolute error was 0.41 eV (46% of the mean size) in rev-vdW-DF2, 0.50 (55%) in r²SCAN+rVV10, 0.35 (39%) in optB88-vdW and 0.16 (18%) in RPBE. On average rev-vdW-DF2 put the 7 from the gas 0.56 eV (77%) too low, the 5 splittings on the surface 0.29 eV (31%) too low and the 3 recombinations 0.28 eV (22%) too high. In rev-vdW-DF2, 29 differences between them of over 0.2 eV (0.87 on average) were 58% off, and 86% had the right sign. So rev-vdW-DF2 missed our pass mark (0.2 eV and 25%, with differences under 50% off and 85% right in sign). RPBE met it. Trends between faces are barely tested. No measured case had a halogen, a precursor or a large ligand, or was on Mo or a silicide. In all 26 whole reactions that were checked against tabulated enthalpies (of metal halides, carbonyls and RuO₄), all four methods put the way from the gaseous precursor to the film too far uphill, by a mean 1.6 to 1.9 eV a molecule (47% to 57% of the mean size). Their spread doesn't show this error, and how it's shared among the steps is unknown."], "members": [{"member": "Mo(110)", "note": "MoCp(CO)* has a ring that lies on the slab, and holds its Mo by only one carbon, so it's well on the way to splitting. ", "rev-vdW-DF2": 0.92, "r²SCAN+rVV10": 0.96, "optB88-vdW": 0.9, "RPBE": 1.12}, {"member": "Mo(111)", "note": "MoCp(CO)* has a ring that lies on the slab, and holds its Mo by only one carbon, so it's well on the way to splitting. On a rigid slab the saddle has no imaginary mode, so its lowest one is left out of the rates.", "rev-vdW-DF2": 0.3, "r²SCAN+rVV10": 0.33, "optB88-vdW": 0.27, "RPBE": 0.12}, {"member": "Mo(321)", "note": "On a rigid slab the saddle has no imaginary mode, so its lowest one is left out of the rates.", "rev-vdW-DF2": 0.22, "r²SCAN+rVV10": 0.21, "optB88-vdW": 0.2, "RPBE": 0.18}], "agreement": {"margin": 0.05, "all methods but RPBE": {"on_each_member's_sign": {"agree": 3, "disagree": 0}, "on_each_pair's_order": {"agree": 3, "disagree": 0}}, "all methods": {"on_each_member's_sign": {"agree": 3, "disagree": 0}, "on_each_pair's_order": {"agree": 2, "disagree": 1}}, "r²SCAN+rVV10 against rev-vdW-DF2": {"on_each_member's_sign": {"agree": 3, "disagree": 0}, "on_each_pair's_order": {"agree": 3, "disagree": 0}, "mean_difference": 0.02, "mean_absolute_difference_as_percent_of_the_mean_size": 5.6, "mean_absolute_difference_in_changes_between_members_as_percent_of_their_mean_size": 7.1}, "optB88-vdW against rev-vdW-DF2": {"on_each_member's_sign": {"agree": 3, "disagree": 0}, "on_each_pair's_order": {"agree": 3, "disagree": 0}, "mean_difference": -0.0233, "mean_absolute_difference_as_percent_of_the_mean_size": 4.9, "mean_absolute_difference_in_changes_between_members_as_percent_of_their_mean_size": 1.4}, "RPBE against rev-vdW-DF2": {"on_each_member's_sign": {"agree": 3, "disagree": 0}, "on_each_pair's_order": {"agree": 2, "disagree": 1}, "mean_difference": -0.00667, "mean_absolute_difference_as_percent_of_the_mean_size": 29.2, "mean_absolute_difference_in_changes_between_members_as_percent_of_their_mean_size": 54.3}}}]}